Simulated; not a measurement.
{"formula": "CaMgAu2Al", "space_group": "I-4m2", "property": "optical response and colour of a metal", "method": {"name": "r²SCAN", "program": "dft", "known_error": "In our tests on 21 metals, its reflectance near 633 nm missed the measured one by 4 percentage points in the median, but by 19 to 28 in copper, TiN and AuAl₂, and in an earlier test by 38 in VN."}, "notes": ["The spectrum is that of independent particles, without local fields or spin–orbit coupling. The free electrons' damping isn't calculated, but taken as 0.1 eV. The transitions between bands are smeared by 0.1 eV, and their lifetimes, which would smooth peaks and dips, are left out.", "A reflectance is a flat surface's at normal incidence, and the colour is that of its mirror reflection in daylight. They and ε are means over polarisations. The film is free-standing and has that mean ε, and the sunlight is AM1.5G. The sphere is far smaller than the wavelength, and a value for a range is a mean over photon energy.", "r²SCAN puts the filled d bands of Au too high, so any transitions from them begin too low, in a true metal by some tenths of an eV.", "The lowest plasmon is taken as the first energy at which ε₁ rises through zero with an ε₂ under 2, or under 5 if that zero is sharp. The strongest peak of energy loss can lie far higher. Over 8 eV ε₁ often grazes zero, so the plasmon can be many eV wide, and another zero could have counted. Its energy hasn't been tested against measurement."], "structure": {"cell": {"a": 4.22, "c": 11.882}, "sites": [["Ca", "2a", 0, 0, 0], ["Mg", "2c", 0, 0.5, 0.25], ["Au", "4e", 0, 0, 0.3838], ["Al", "2d", 0, 0.5, 0.75]], "relaxed_in": "r²SCAN", "starting_structure": "a calculated one from the Alexandria database"}, "values": {"unscreened_plasma_energy_of_free_electrons_eV": 5.99, "least_unscreened_plasma_energy_over_polarisations_eV": 5.43, "polarisation_of_plasmon_and_onset": "across c", "lowest_plasmon_eV": 9.44, "interband_onset_eV": null, "reflectance_percent": {"450 nm": 64, "550 nm": 74, "633 nm": 82, "650 nm": 82}, "permittivity_at_633_nm": {"ε1": -18, "ε2": 9.2}, "interband_ε2": {"0.5 eV": 87, "0.75 eV": 31, "1 eV": 37, "1.25 eV": 29, "1.5 eV": 24, "2 eV": 8.0, "3 eV": 4.8, "5 eV": 4.9}, "plasmonic_quality_−ε1/ε2_at_633_nm": 2.0, "colour_CIELAB": {"L*": 89, "a*": 1, "b*": 9, "C*": 9}, "sunlight_absorbed_by_an_opaque_piece_percent": 24, "daylight_through_a_10_nm_film_percent": 38, "width_of_hyperbolic_range_eV": 0.0, "absorption_of_a_small_sphere_in_water_um2_per_um3": {"400 to 700 nm": 26, "700 to 1350 nm": 3.4}, "mean_interband_ε2_from_800_to_2500_nm": 36}, "ground_state": {"method": "r²SCAN", "program": "dft", "energy_above_hull_meV_per_atom": 34, "magnetic_order": "none"}, "notes_on_the_results": {"notes": ["The free electrons' plasma energy is 5.99 eV (6.2 across c and 5.4 along c). The plasmon is given for light polarised across c, where the crystal conducts best. That polarisation's ε₁ first rises through zero at 4.36 eV, but with an ε₂ of 3.7 that is too damped to count as a plasmon. With such a loss a zero counts only if its width is under a fifth of its energy, and this one's width is 2.95 eV. The lowest zero that is sharp, or has little loss, is the plasmon at 9.44 eV. By axis, the lowest plasmons are: none under 8 eV (a zero at 4.36 eV is too damped) across c and 7.90 eV along c.", "Up to 8 eV, the mean ε₂ of the transitions between bands has a local peak of 5.6 at 5.2 eV. For light polarised across c, the ε₂ of the transitions between bands is already over 1 at 0.3 eV, the lowest energy that is looked at, so no onset is given. A clear window, in which it stays under 1 just above the plasmon, is looked for only where the plasmon lies under 5 eV.", "At 633 nm, depending on the polarisation, it reflects 80% across c and 85% along c, a contrast of 5 points.", "Between 0.5 and 5 eV, a small sphere of it in water absorbs with its most prominent peak at 3.39 eV, where its cross-section for each volume is 89 μm² per μm³ and ε is −3.0 + 3.8i for the polarisation that absorbs most. The sphere's plasmon needs ε₁ near −3.5 and a small ε₂.", "From 4.36 eV to 5.26 eV, ε₁ is negative for one polarisation and positive for another, and that is the widest of several such stretches. But to count as hyperbolic it has to be larger in size than ε₂ in both, and no such range is 0.05 eV wide. Within that stretch it comes nearest at 4.88 eV, where ε is 0.73 + 4.6i across c and −1.2 + 4.8i along c."]}, "run_times": {"this_property": ["r²SCAN single point with independent-particle optics (5 atoms, 576 k-points, 69 bands, k·p interpolation between the k-points): 44 s on 4 vCPUs (AMD EPYC)."]}}